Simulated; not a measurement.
{"formula": "CsRbSnSe2S", "space_group": "C2/m", "property": "Mössbauer parameters", "of": {"nucleus": "119Sn"}, "method": {"name": "r²SCAN+rVV10", "program": "dft", "known_error": "In our tests its isomer shifts missed 27 measured ones by 0.12 mm/s on average, and its splittings were typically a quarter off, and too large for tin(II)."}, "notes": ["The parameters are for atoms at rest. Velocities are for the γ ray of 23.87 keV. The splitting has the sign of eQVzz, for the excited level's tabulated quadrupole moment Q of −132 mb (Stone, IAEA, INDC(NDS)-0833, 2021).", "The isomer shift is against CaSnO₃ or SnO₂, from the density at the nucleus by a straight line that is fitted to the measured shifts of 27 sites. How well it ranks similar crystals hasn't been tested.", "Spin–orbit coupling is left out, which can move the gradients at and beside Sn. In our tests it moved some heavy elements' by next to nothing, and Bi's in Bi₂Se₃ by over half.", "Where the asymmetry is near 1, the signs and Vzz's axis say little.", "The remaining notes are on the crystal's structure and ground state.", "The gap in r²SCAN+rVV10 is typically 20 to 30% too narrow, by our tests."], "values": {"sites": {"Sn": {"isomer_shift_mm_per_s": 1.42, "quadrupole_splitting_mm_per_s": 1.21, "Vzz_1e21_V_per_m2": -12.9, "asymmetry": 0.9, "Vzz_axis": "at 27° to its shortest bond (to Se)"}}}, "structure": {"cell": {"a": 14.532, "b": 7.228, "c": 10.459, "beta": 127.46}, "sites": [["Cs", "4i", 0.2021, 0, 0.8255], ["Rb", "4i", 0.4176, 0, 0.645], ["Sn", "4i", 0.1237, 0, 0.1922], ["Se", "4i", 0.1157, 0, 0.4208], ["Se", "4i", 0.3144, 0, 0.2473], ["S", "4g", 0, 0.2517, 0]], "relaxed_in": "r²SCAN+rVV10", "starting_structure": "a calculated one from the Open Quantum Materials Database"}, "ground_state": {"method": "r²SCAN+rVV10", "program": "dft", "energy_above_hull_meV_per_atom": 0, "magnetic_order": "none"}, "notes_on_the_results": {"notes": ["By Löwdin's projections, Sn's valence shell holds 1.19 s and 2.05 p electrons, of which the p orbital along the axis of Vzz holds 0.73 electrons, and the two across it 0.66 each on average. These counts move charge from anions to cations, so they compare only between sites with like neighbours, and to about 0.03 electron. In our tests an imbalance of under 0.2 electron followed the gradient poorly. In a few test crystals an s electron was worth about +3.6 mm/s of shift, and a p electron −0.4."]}, "run_times": {"this_property": ["r²SCAN+rVV10 single point with electric field gradients (12 atoms, 96 k-points): 16 s on 16 vCPUs (Intel Xeon).", "r²SCAN+rVV10 single point (12 atoms, 96 k-points): 21 s on 16 vCPUs (Intel Xeon).", "Together these used 9.9 vCPU-minutes."]}}